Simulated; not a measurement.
{"formula": "CaMgVO4F", "space_group": "C2/c", "property": "band gap", "method": {"name": "HSE06, without phonons or spin–orbit coupling, but for the values that name the coupling", "program": "dft"}, "notes": ["Coordinates of k are in the reciprocal axes of the conventional cell."], "values": {"band_gap_eV": 5.49, "gap_type": "indirect, but nearly direct", "valence_top_at": "Γ", "conduction_bottom_at": "zone-boundary point k = (0, 1, 0)", "least_direct_gap_eV": 5.5, "least_direct_gap_at": "Γ", "band_gap_with_spin_orbit_eV": 5.49}, "structure": {"cell": {"a": 6.757, "b": 8.973, "c": 7.105, "beta": 113.65}, "sites": [["Ca", "4e", 0, 0.331, 0.25], ["Mg", "4a", 0, 0, 0], ["V", "4e", 0, 0.6793, 0.25], ["O", "8f", 0.115, 0.2136, 0.6196], ["O", "8f", 0.1809, 0.4389, 0.9194], ["F", "4e", 0, 0.0807, 0.25]], "relaxed_in": "r²SCAN", "starting_structure": "a calculated one from the Open Quantum Materials Database"}, "ground_state": {"method": "r²SCAN", "program": "dft", "energy_above_hull_meV_per_atom": 0, "band_gap_eV": 4.23, "magnetic_order": "none"}, "notes_on_the_results": {"notes": ["Spin–orbit coupling doesn't change the gap in r²SCAN on this structure, and so is taken not to change HSE06's."], "on_the_method": {"known_error": "In our tests on 35 oxides of early transition metals to which it gave over 4 eV, HSE06's gap was always wider than the measured one, mostly an edge of absorption, by 1.0 eV on average."}}, "run_times": {"this_property": ["HSE06 single point with band energies (16 atoms, 30 k-points, bands at 5 k-points): 34 s on 16 vCPUs (Intel Xeon).", "r²SCAN+SOC single point with band energies (16 atoms, 48 k-points, with a search for the band edges over many further k-points): 11 s on 16 vCPUs (AMD EPYC).", "Together these used 12 vCPU-minutes.", "Of these, the runs added for a study of the band edges with spin–orbit coupling (methods run: r²SCAN+SOC) used 2.9 vCPU-minutes.", "A calculation may also rest on runs that weren't added for it."]}}